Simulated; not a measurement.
{"formula": "CsCuUS4", "space_group": "P2_1/m", "property": "magnetic ground state among collinear orders", "method": {"name": "r²SCAN+rVV10", "program": "dft", "known_error": "On compounds of Ce, Yb and the actinides in our tests, it told rightly whether a magnet has a net moment or is an antiferromagnet in 29 of 41, and gave moments to 30 of 43 that have no magnetic order. Its competing phases and elements may have used any of our builds. Put on one zero, their energies agreed within 0.13 meV per atom in nine of ten, but about one magnetic run in fifty ended in another state."}, "notes": ["The moments are spins alone, and a site's is that within a sphere whose radius is about 0.4 of its atom's shortest bond.", "A label such as S1 counts that element's sites, in the structure's order.", "The values with spin–orbit coupling rest on a further run, with no atom moved and the spins started along c. All the others leave it out. A small change in an actinide's spin doesn't show that the coupling matters little.", "The polarisation is averaged over about 0.1 eV.", "A partly filled 5f shell has several states in r²SCAN, and a calculation can end in one that is up to 0.1 eV per atom above the lowest, with another gap and another ranking of the magnetic orders.", "The moments on uranium are the spins alone, without the orbital moment, which opposes the spin and is usually as large or larger. The real moments on uranium, and their order, may be quite different, or they may vanish.", "r²SCAN puts the filled 5f levels of uranium too high and the empty ones too low, which can close a gap, and then makes its magnetic order and spin polarisation unreliable.", "r²SCAN+rVV10 can give a metal moments that are too large, or that the real one lacks, and can choose the wrong order."], "caution": "Some of these results are doubtful; see the notes after them.", "structure": {"cell": {"a": 6.64, "b": 5.563, "c": 9.906, "beta": 113.55}, "sites": [["Cs", "2e", 0.1831, 0.25, 0.4568], ["Cu", "2e", 0.0921, 0.25, 0.8353], ["U", "2e", 0.7131, 0.25, 0.9439], ["S", "2e", 0.1505, 0.25, 0.0764], ["S", "2e", 0.7322, 0.25, 0.6926], ["S", "4f", 0.3265, 0.5187, 0.8111]], "relaxed_in": "r²SCAN+rVV10", "starting_structure": "a calculated one from the Alexandria database"}, "values": {"magnetic_order": "ferromagnetic", "kind_of_order_is_decided_in_this_method": false, "net_moment_μB_per_formula_unit": 1.18, "magnetisation_T": 0.082, "site_moments_μB": {"Cu": -0.05, "U": 1.34, "S1": -0.08, "S2": -0.07, "S3": -0.04}, "spin_polarisation_at_fermi_level_percent": 64, "with_spin_orbit": {"sizes_of_spin_moments_μB": {"U": 1.24}, "net_spin_moment_μB_per_formula_unit": 1.17}, "without_it_on_the_same_k_points": {"sizes_of_spin_moments_μB": {"U": 1.37}, "net_spin_moment_μB_per_formula_unit": 1.25}, "list_of_orders": [{"order": "parallel spins", "energy_meV_per_magnetic_atom": 0}, {"order": "spins opposed in none of the U–U pairs at 4.41 Å, none at 4.49 Å, none at 5.56 Å, none at 6.64 Å and all at 8.55 Å", "energy_meV_per_magnetic_atom": 0.6}, {"order": "spins opposed in all of the U–U pairs at 4.41 Å, none at 4.49 Å, none at 5.56 Å, all at 6.64 Å and none at 8.55 Å", "energy_meV_per_magnetic_atom": 8.0}, {"order": "spins opposed in none of the U–U pairs at 4.41 Å, all at 4.49 Å, none at 5.56 Å, all at 6.64 Å and all at 8.55 Å", "energy_meV_per_magnetic_atom": 12.7}, {"order": "spins opposed in half of the U–U pairs at 4.41 Å, half at 4.49 Å, all at 5.56 Å, none at 6.64 Å and half at 8.55 Å", "energy_meV_per_magnetic_atom": 19.2}]}, "ground_state": {"method": "r²SCAN+rVV10", "program": "dft", "energy_above_hull_meV_per_atom": 61}, "notes_on_the_results": {"notes": ["By their coarse meshes of k-points, the list's energies can be several meV off.", "The crystal's relaxation moved far from the starting structure.", "The magnetic order is undecided, since the lowest states are too close to rank with confidence. One of them has opposed spins and no net moment, and the values are for another. The pairs that S bridges at over 140° are U–S–U at 5.56 Å (140°).", "This is the lowest state found from 23 collinear starts. The list's distances and energies, per U, are from rougher runs with fewer k-points, on one structure close to the final one. With the two compared states relaxed and with the full k-points, the best other state lies within 0.1 meV per U of it. The list leaves out further states, from +19.8 up."]}}